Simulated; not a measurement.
{"formula": "V6O13", "space_group": "Fmmm", "property": "magnetic moments under pressure", "method": {"name": "r²SCAN+U (U = 1 eV on V), from cells of slightly less and more volume with the shape and atoms relaxed, at 0 K", "program": "dft", "known_error": "In our tests of r²SCAN on three strongly magnetic metals, the net moment's fall with pressure was within 12% of the measured one in two of them, but three times too small in YFe₂, and in 29 crystals whose d ln m/d ln V was 1 or more, another meta-GGA found no magnetic order in half, and typically differed by a factor of two in the rest."}, "notes": ["The remaining notes are on the crystal's structure and ground state.", "A real form can lie above another if it is made at high pressure or temperature. DFT can also misrank two forms, as r²SCAN puts rutile above anatase, and hcp Co above bcc.", "r²SCAN+U can choose the wrong magnetic order, or give one to a crystal that really has none.", "A U can give moments to a compound with one d electron that really has none, as it does the metal SrVO₃, and VO₂, whose ions really pair."], "caution": "The crystal's structure or ground state is in some doubt; see the notes after the results.", "values": {"log_moment_slope_with_log_volume": 0.48, "hydrostatic_bulk_modulus_GPa": 174}, "structure": {"cell": {"a": 3.681, "b": 11.822, "c": 19.855}, "sites": [["V", "8h", 0, 0.1485, 0], ["V", "16m", 0, 0.1472, 0.1819], ["O", "4a", 0, 0, 0], ["O", "8h", 0, 0.3209, 0], ["O", "8i", 0, 0, 0.1973], ["O", "16m", 0, 0.1517, 0.0993], ["O", "16m", 0, 0.1769, 0.2983]], "relaxed_in": "r²SCAN+U (U = 1 eV on V)", "starting_structure": "a calculated one from the Materials Project"}, "ground_state": {"method": "r²SCAN+U", "program": "dft", "energy_above_hull_meV_per_atom": 14, "magnetic_order": "antiferromagnetic", "kind_of_order_is_decided_in_this_method": false}, "notes_on_the_results": {"notes": ["With 2% less and more volume (steps of 0.02 in ln V), and the shape and atoms relaxed, in the same magnetic order, the pressure changes by +3.76 and −3.19 GPa, which is a bulk modulus of 174 GPa. Each 1% of volume changes a by 0.16%, b by 0.26% and c by 0.57%.", "The integral of the spin density's size, which is 0.34 μB per atom, changes by −0.97% when squeezed and by +0.94% when stretched, so d ln m/d ln V is 0.48.", "The remaining notes are on the crystal's structure and ground state.", "The crystal lies 14 meV per atom above another structure of this formula, a measured one (COD 1542187) in space group C2/m.", "The magnetic order is undecided, since the lowest states are too close to rank with confidence.", "The crystal comes out as a metal with its U, which suits insulators: a U favours moments, and an order of charges or orbitals that would open a gap can be missed."]}, "run_times": {"this_property": ["r²SCAN+U relaxation in a fixed cell, 8 runs (38 atoms, 216 k-points, spin-polarised): from 3.3 min (3 steps) to 10 min (5 steps) on 16 vCPUs, summing to 52 min."]}}